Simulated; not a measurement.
{"formula": "Tl3Sm2TmSe6", "space_group": "C2/m", "property": "refractive index and optical absorption", "method": {"name": "r²SCAN+rVV10 by independent particles, moved to HSE06's gap, without excitons, local fields, phonons or spin–orbit coupling", "program": "our DFT code", "known_error": "We have no test with 4f electrons held in the core, and in our tests on 54 other crystals with direct gaps over 1.2 eV, it missed the refractive index measured below the gap by 3% on average."}, "notes": ["If p, d or f levels of Tl form a band edge, spin–orbit coupling mixes them, which can brighten a weak or forbidden transition, though not one that parity forbids. The 4f electrons of Sm and Tm are held in the core, so every transition from or to them is missing, and the real crystal can absorb light below these onsets.", "The onsets share the error of HSE06's gap. In our tests on six semiconductors with 4f electrons in the core, HSE06's gap was narrower than the measured one, mostly an edge of absorption, by 0.35 eV on average and by up to 0.6.", "Coordinates of k are in the reciprocal axes of the conventional cell.", "The remaining notes are on the crystal's structure and ground state.", "Sm and Tm are calculated as trivalent, with their 4f electrons held in the core, so those moments and levels are left out. Their PAW files are pslibrary's, regenerated with an added f projector that was set by agreement with VASP.", "Sm's empty 4f level may really lie below the conduction band, and narrow the gap. Tm's empty 4f level may really lie below the conduction band, and narrow the gap.", "The gap in r²SCAN+rVV10 is typically 20 to 30% too narrow, by our tests.", "The ground state's values with spin–orbit coupling are our DFT code's without it, plus the changes that VASP finds in r²SCAN, since our DFT code can't add it with our PAW files that hold 4f electrons in the core."], "caution": "Some of these results are doubtful; see the notes after them.", "values": {"refractive_index_at_long_wavelengths": 2.74, "electronic_permittivity": 7.53, "refractive_index_at_589_nm": 3.01, "refractive_index_at_589_nm_by_polarisation": {"along b": 2.98, "along a": 2.98, "perpendicular to the ab plane": 3.08}, "birefringence_at_long_wavelengths": 0.076, "birefringence_at_589_nm": 0.098, "abbe_number": null, "onset_of_direct_absorption_at_1_per_μm_eV": 2.75, "onset_above_band_gap_eV": 1.06, "onset_of_direct_absorption_at_10_per_μm_eV": 3.41, "direct_absorption_at_589_nm_per_μm": 0, "efficiency_of_an_ideal_solar_cell_0.5_μm_thick_by_direct_absorption_percent": 4.7}, "structure": {"cell": {"a": 7.225, "b": 12.509, "c": 8.052, "beta": 107.39}, "sites": [["Tl", "2a", 0, 0, 0], ["Tl", "4g", 0, 0.3311, 0], ["Sm", "4h", 0, 0.1664, 0.5], ["Tm", "2d", 0, 0.5, 0.5], ["Se", "4i", 0.2453, 0, 0.7096], ["Se", "8j", 0.2311, 0.3377, 0.707]], "relaxed_in": "r²SCAN+rVV10", "starting_structure": "a calculated one from the Alexandria database"}, "ground_state": {"method": "r²SCAN+rVV10", "program": "our DFT code", "energy_above_hull_meV_per_atom": 3, "magnetic_order_without_4f_moments": "none"}, "notes_on_the_results": {"notes": ["Every transition is moved up by 0.28 eV, which makes the least direct gap 2.19 eV, as in HSE06. The band gap in HSE06 is 1.68 eV, and without phonons nothing is absorbed between the two.", "The transition across r²SCAN+rVV10's least direct gap, at the zone-boundary point k = (0, 0, 0.5), is weak: its Kane energy 2|p|²/m is 0.15 eV, as a mean over polarisations. The first transition at that point whose mean Kane energy is 1 eV or more lies 1.11 eV higher.", "Direct absorption that is under 1 per μm, but can still matter in a thick piece, begins at the least direct gap of 2.19 eV.", "The polarisations' onsets lie close together: their spread, from where one reaches 1 per μm to where all do, is 0.06 eV.", "Up to 9 eV, the mean ε₂, smoothed by 0.1 eV, has peaks of 13 at 3.9 eV, 15 at 4.7 eV and 3.4 at 8.1 eV.", "The mean index rises by 0.2600 from 656 to 486 nm, for an Abbe number of 7.7, which doesn't count, since the crystal absorbs at or near those wavelengths.", "Sunlight (AM1.5G) offers 23.0 mA/cm² above the band gap of 1.68 eV, of which a film 500 nm thick on a mirror, with no reflection at its front, absorbs 3.9 by direct transitions. With only the radiative loss of a perfect absorber with that gap, a film's efficiency would be 4.7%. With so indirect a gap a real film also absorbs with a phonon's help, as silicon does, and could be far more efficient.", "Spin–orbit coupling, which is left out, narrows the least direct gap by an estimated 0.18 eV, and may move the onsets by as much. The absorption at 589 nm could then be much stronger."]}, "run_times": {"this_property": ["Our DFT code, HSE06 single point with band energies (12 atoms, 45 k-points, bands at 9 k-points): 8.1 min on 16 vCPUs (Intel Xeon).", "Our DFT code, r²SCAN+rVV10 single point with independent-particle optics (12 atoms, 48 k-points, 161 bands, k·p interpolation between the k-points): 1.8 min on 4 vCPUs (Intel Xeon).", "Our DFT code, r²SCAN+rVV10 single point with independent-particle optics (12 atoms, 48 k-points, 1 k-point for the optics, 38 empty bands): 98 s on 4 vCPUs (Intel Xeon).", "Together these used 2.4 vCPU-hours."]}}